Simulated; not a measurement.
{"formula": "Cu2Au3Zn3", "space_group": "P-62m", "property": "relaxed structure and formation energy", "method": {"name": "r²SCAN", "program": "our DFT code", "known_error": "On alloys and other crystals with few anions or none in our tests, it missed measured formation enthalpies by 0.05 eV per atom and volumes by 1.5% on average. Its competing phases and elements may have used any of our builds. Put on one zero, their energies agreed within 0.13 meV per atom in nine of ten, but about one magnetic run in fifty ended in another state."}, "notes": ["A learned potential took the relaxation's first steps, and DFT finished it. No distortion of lower symmetry was looked for, except any that an order of spins or orbitals brings, so the crystal may be unstable against one.", "The values with spin–orbit coupling rest on a further run, with no atom moved. All the others leave it out. In our tests on six compounds, our DFT code and VASP differed by 0.01 eV per atom on average in the coupling's effect on the formation energy.", "The hull is built from a list of measured and predicted phases of these elements, in the same method. Most of those were relaxed by a learned potential and then loosely by DFT, which in a few left the potential's cell as it was.", "In our tests the cohesive energies of 22 transition metals missed by 0.4 eV per atom on average, and a compound carries its elements' errors in proportion.", "The states at the Fermi level are averaged over about 0.1 eV.", "The formation energy is relative to fcc Cu, fcc Au and hcp Zn.", "Our list of phases has no other structure of this formula, so none was compared."], "values": {"formation_energy_eV_per_atom": -0.14, "energy_above_hull_meV_per_atom": 38, "cohesive_energy_eV_per_atom": 2.95, "band_gap_eV": 0.0, "states_at_fermi_level_per_eV_per_atom": 0.27, "unenhanced_sommerfeld_coefficient_mJ_per_K2_per_mol_of_atoms": 0.63, "density_g_per_cm3": 12.42, "volume_Å3_per_atom": 15.28, "magnetic_order": "none", "formation_energy_with_spin_orbit_eV_per_atom": -0.155, "band_gap_with_spin_orbit_eV": 0.0, "states_at_fermi_level_with_spin_orbit_per_eV_per_atom": 0.27, "dimensions_of_bonding": 3, "is_polar": false, "nearest_neighbours_Å": {"Cu–Zn": 2.53, "Au–Zn": 2.67}, "neighbours": {"Cu": "3 Zn at 2.53 Å, 6 Au at 2.70 Å and 2 Cu at 2.85 Å", "Au": "6 Zn (4 at 2.67 and 2 at 2.95 Å), 4 Cu at 2.70 Å and 2 Au at 2.85 Å", "Zn": "2 Cu at 2.53 Å, 6 Au (4 at 2.67 and 2 at 2.95 Å) and 2 Zn at 2.85 Å"}, "lowest_mixture_of_other_formulas": [{"formula": "Cu2AuZn", "space_group": "P4/mmm", "share_of_atoms": 0.5, "formation_energy_eV_per_atom": -0.124, "structure_is_from": "Alexandria"}, {"formula": "AuZn", "space_group": "P2_13", "share_of_atoms": 0.5, "formation_energy_eV_per_atom": -0.232, "structure_is_by_analogy": true}], "energy_above_that_mixture_meV_per_atom": 38}, "structure": {"cell": {"a": 7.035, "c": 2.852}, "sites": [["Cu", "2c", "1/3", "2/3", 0], ["Au", "3g", 0.3483, 0, 0.5], ["Zn", "3f", 0.7149, 0, 0]], "relaxed_in": "r²SCAN", "before_relaxation": {"source": "a calculated one from the Alexandria database", "space_group": "P-62m", "cell": {"a": 7.19, "c": 2.854}, "sites": [["Cu", "2c", "1/3", "2/3", 0], ["Au", "3g", 0.3486, 0, 0.5], ["Zn", "3f", 0.7134, 0, 0]]}}, "notes_on_the_results": {"notes": ["The AuZn in the mixture lies 10 meV per atom below a measured form, which is in space group Pm-3m (COD 1510322).", "No lower state came from starting with parallel spins."]}, "run_times": {"relaxation_and_ground_state": ["The learned potential PET-MAD, first guess at the structure, which DFT may not use (8 atoms): 9 s on 4 vCPUs (AMD EPYC).", "Our DFT code, r²SCAN single point, 5 runs (8 atoms): from 8 s (300 k-points, light settings) to 17 s (833 k-points) on 4 vCPUs (AMD EPYC), summing to 64 s.", "Our DFT code, r²SCAN relaxation (8 atoms, 351 k-points, 5 steps): 17 s on 4 vCPUs (AMD EPYC).", "Our DFT code, r²SCAN relaxation (8 atoms, 833 k-points, 4 steps): 11 s on 16 vCPUs (AMD EPYC).", "Our DFT code, r²SCAN single point with band energies (8 atoms, 504 k-points, bands at 186 k-points): 33 s on 4 vCPUs (AMD EPYC).", "Our DFT code, r²SCAN single point with density of states (8 atoms, 160 k-points, 1,280-point k-mesh for the density of states): 17 s on 4 vCPUs (AMD EPYC).", "Our DFT code, r²SCAN+SOC single point with density of states (8 atoms, 160 k-points, 1,280-point k-mesh for the density of states): 29 s on 16 vCPUs (AMD EPYC).", "Together these used 20 vCPU-minutes."]}}